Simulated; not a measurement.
{"formula": "Ag3Ga8", "space_group": "Pm-3m", "property": "Bader charges", "method": {"name": "r²SCAN, with Bader's analysis of the density", "program": "our DFT code", "known_error": "In our tests on over 100 crystals, our DFT code's and VASP's mean charges of an element differed by 0.01 e in the median, and by about 0.3 e at most, in perchlorates, where our DFT code's match a calculation with all the electrons."}, "notes": ["A Bader charge is not an oxidation state: in a salt it's usually smaller, and in an alloy it also counts how the atoms share the space.", "Our own script averages the atoms' charges, and gives any maximum of the density on a bond between two like atoms of a non-metal or metalloid to those atoms.", "Electrons between the atoms, as in an electride, count as an atom's unless the density has a maximum there."], "structure": {"cell": {"a": 5.948}, "sites": [["Ag", "3c", 0, 0.5, 0.5], ["Ga", "8g", 0.224, 0.224, 0.224]], "relaxed_in": "r²SCAN", "starting_structure": "a calculated one from the Alexandria database"}, "values": {"mean_charges_e": {"Ag": -0.47, "Ga": 0.18}, "mean_basin_volumes_Å3": {"Ag": 20.9, "Ga": 18.5}}, "ground_state": {"method": "r²SCAN", "program": "our DFT code", "energy_above_hull_meV_per_atom": 90, "magnetic_order": "none"}, "run_times": {"this_property": ["Our DFT code, r²SCAN single point with Bader charges (11 atoms, 500 k-points): 18 s on 4 vCPUs (AMD EPYC)."]}}